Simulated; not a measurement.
{"series": "Capture at the levels of C_N–O_N in wurtzite AlN", "what_changes": "the charge", "about": "These values are gathered from the members' own records, and the series may have further members that aren't given here. A pair of members is compared in the methods that have both. The methods disagree on it if two put it in opposite orders, each by more than any stated margin, and it's otherwise too close to tell if one is within that margin. Signs are counted likewise. A percentage is null where the mean size is within the margin. Agreement between methods doesn't show that they're right.", "quantities": [{"quantity": "the level above the valence band, in eV", "methods_and_checks": ["DFT, in supercells of 120 to 224 sites, with the screened hybrid HSE06, r²SCAN with 1/ε∞ of exact exchange (DD-r²SCAN), the middle-range hybrid HISS and plain r²SCAN. Each has its own band edges and its own curves, along the line between the two charges' minima. A small v is a vacancy. HSE06's levels passed their lab check, missing 55 measured ones, mostly in Si, Ge and GaN, by 0.13 eV on average (10% of the gap), while HISS's and r²SCAN's failed it. HSE06's differences within a host missed by 0.14 eV, nearly their own mean size, its only three in oxides were about 0.4 eV too shallow, and no gate oxide or silicon nitride was checked."], "members": [{"member": "(+2/+1)", "note": "Its own record has further notes. It's outside the gap in r²SCAN.", "HSE06": 0.22, "DD-r²SCAN": 0.7, "HISS": 0.64, "r²SCAN": -0.24}, {"member": "(+1/0)", "note": "Its own record has further notes.", "HSE06": 1.16, "DD-r²SCAN": 1.71, "HISS": 1.64, "r²SCAN": 0.71}, {"member": "(-1/-2)", "note": "-1 is never the stable charge. Its own record has further notes. It's outside the gap in r²SCAN.", "HSE06": 5.47, "DD-r²SCAN": 6.15, "HISS": 6.08, "r²SCAN": 5.04}], "agreement": {"margin": 0.03, "all methods": {"on_each_member's_sign": {"agree": 2}, "on_each_pair's_order": {"agree": 3, "disagree": 0}}, "DD-r²SCAN against HSE06": {"on_each_member's_sign": {"agree": 3, "disagree": 0}, "on_each_pair's_order": {"agree": 3, "disagree": 0}, "mean_difference": 0.57, "mean_absolute_difference_as_percent_of_the_mean_size": 25.0, "mean_absolute_difference_in_changes_between_members_as_percent_of_their_mean_size": 3.8}, "HISS against HSE06": {"on_each_member's_sign": {"agree": 3, "disagree": 0}, "on_each_pair's_order": {"agree": 3, "disagree": 0}, "mean_difference": 0.503, "mean_absolute_difference_as_percent_of_the_mean_size": 22.0, "mean_absolute_difference_in_changes_between_members_as_percent_of_their_mean_size": 3.6}, "r²SCAN against HSE06": {"on_each_member's_sign": {"agree": 2}, "on_each_pair's_order": {"agree": 3, "disagree": 0}, "mean_difference": -0.447, "mean_absolute_difference_as_percent_of_the_mean_size": 19.6, "mean_absolute_difference_in_changes_between_members_as_percent_of_their_mean_size": 0.6}}}, {"quantity": "the mean of the two charges' relaxation energies, in eV", "methods_and_checks": ["DFT, in supercells of 120 to 224 sites, with the screened hybrid HSE06, r²SCAN with 1/ε∞ of exact exchange (DD-r²SCAN), the middle-range hybrid HISS and plain r²SCAN. Each has its own band edges and its own curves, along the line between the two charges' minima. A small v is a vacancy. These missed their lab check: 20 in HSE06, mostly in GaN, were too large by 0.17 eV on average (53% of their mean), as an offset and not a factor, though changes within a host were good to 28%."], "members": [{"member": "(+2/+1)", "note": "Its own record has further notes. r²SCAN's rests on an extended curve.", "HSE06": 0.76, "DD-r²SCAN": 0.85, "HISS": 0.92, "r²SCAN": 0.62}, {"member": "(+1/0)", "note": "Its own record has further notes.", "HSE06": 0.79, "DD-r²SCAN": 0.85, "HISS": 0.89, "r²SCAN": 0.72}, {"member": "(-1/-2)", "note": "-1 is never the stable charge. Its own record has further notes.", "HSE06": 1.34, "DD-r²SCAN": 1.43, "HISS": 1.5, "r²SCAN": 1.28}], "agreement": {"margin": 0.03, "all methods": {"on_each_member's_sign": {"agree": 3, "disagree": 0}, "on_each_pair's_order": {"agree": 2, "disagree": 0}}, "DD-r²SCAN against HSE06": {"on_each_member's_sign": {"agree": 3, "disagree": 0}, "on_each_pair's_order": {"agree": 2, "disagree": 0}, "mean_difference": 0.08, "mean_absolute_difference_as_percent_of_the_mean_size": 8.3, "mean_absolute_difference_in_changes_between_members_as_percent_of_their_mean_size": 5.2}, "HISS against HSE06": {"on_each_member's_sign": {"agree": 3, "disagree": 0}, "on_each_pair's_order": {"agree": 2, "disagree": 0}, "mean_difference": 0.14, "mean_absolute_difference_as_percent_of_the_mean_size": 14.5, "mean_absolute_difference_in_changes_between_members_as_percent_of_their_mean_size": 10.3}, "r²SCAN against HSE06": {"on_each_member's_sign": {"agree": 3, "disagree": 0}, "on_each_pair's_order": {"agree": 2, "disagree": 0}, "mean_difference": -0.09, "mean_absolute_difference_as_percent_of_the_mean_size": 9.3, "mean_absolute_difference_in_changes_between_members_as_percent_of_their_mean_size": 13.8}}}, {"quantity": "the classical barrier to capturing a hole, in eV, where the level is in the gap and the curves give one under 2.5", "methods_and_checks": ["DFT, in supercells of 120 to 224 sites, with the screened hybrid HSE06, r²SCAN with 1/ε∞ of exact exchange (DD-r²SCAN), the middle-range hybrid HISS and plain r²SCAN. Each has its own band edges and its own curves, along the line between the two charges' minima. A small v is a vacancy. These missed their lab check: half of 16 in HSE06 were 0.12 to 2.3 eV where the measured activation energy is under 0.09, so a high one doesn't show that the real capture is slow."], "members": [{"member": "(+2/+1)", "note": "Its own record has further notes.", "HSE06": 0.09, "DD-r²SCAN": 0.0, "HISS": 0.02}, {"member": "(+1/0)", "note": "Its own record has further notes. HSE06's, DD-r²SCAN's, HISS's and r²SCAN's rest on an extended curve.", "HSE06": 0.06, "r²SCAN": 0.0}, {"member": "(-1/-2)", "note": "-1 is never the stable charge. Its own record has further notes. HSE06's is over 2.5."}]}]}